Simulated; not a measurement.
{"formula": "C12H26Br2CaN6O8", "space_group": "P-1", "property": "band gap", "method": {"name": "HSE06, without phonons or spin–orbit coupling, but for the values that name the coupling", "program": "dft"}, "notes": ["Coordinates of k are in the reciprocal axes of the conventional cell."], "structure": {"cell": {"a": 4.792, "b": 9.822, "c": 11.774, "alpha": 94.81, "beta": 97.2, "gamma": 101.99}, "sites": [["Ca", "1a", 0, 0, 0], ["C", "2i", 0.1214, 0.3221, 0.4648], ["C", "2i", 0.1635, 0.7241, 0.7012], ["C", "2i", 0.2793, 0.8083, 0.6242], ["C", "2i", 0.4384, 0.0579, 0.8152], ["C", "2i", 0.4479, 0.0825, 0.356], ["C", "2i", 0.4794, 0.9371, 0.306], ["O", "2i", 0.2067, 0.2346, 0.0687], ["O", "2i", 0.1732, 0.0282, 0.8223], ["O", "2i", 0.2382, 0.6215, 0.9613], ["O", "2i", 0.3633, 0.9218, 0.1016], ["N", "2i", 0.0897, 0.3571, 0.3564], ["N", "2i", 0.0981, 0.7784, 0.5203], ["N", "2i", 0.1989, 0.8372, 0.3004], ["H", "2i", 0.0388, 0.8756, 0.2538], ["H", "2i", 0.079, 0.2999, 0.0601], ["H", "2i", 0.1508, 0.8202, 0.3847], ["H", "2i", 0.2309, 0.4287, 0.3213], ["H", "2i", 0.2096, 0.7422, 0.2595], ["H", "2i", 0.2941, 0.6065, 0.0415], ["H", "2i", 0.2381, 0.7161, 0.7899], ["H", "2i", 0.3006, 0.3713, 0.5305], ["H", "2i", 0.2855, 0.1149, 0.2969], ["H", "2i", 0.3977, 0.284, 0.0564], ["H", "2i", 0.2471, 0.536, 0.9146], ["H", "2i", 0.3612, 0.0706, 0.4372], ["H", "2i", 0.3582, 0.0999, 0.6386], ["Br", "2i", 0.4581, 0.4089, 0.7783]], "relaxed_in": "r²SCAN+rVV10", "starting_structure": "a measured one from the Crystallography Open Database"}, "values": {"band_gap_eV": 5.53, "gap_type": "indirect", "valence_top_at": "zone-boundary point k = (0.5, 0, 0)", "conduction_bottom_at": "Γ", "least_direct_gap_eV": 5.65, "least_direct_gap_at": "zone-boundary point k = (−0.5, 0.5, 0.5)", "band_gap_with_spin_orbit_eV": 5.53}, "ground_state": {"method": "r²SCAN+rVV10", "program": "dft", "energy_above_hull_meV_per_atom": 115, "band_gap_eV": 4.61, "magnetic_order": "none"}, "notes_on_the_results": {"notes": ["Spin–orbit coupling doesn't change the gap in r²SCAN on this structure, and so is taken not to change HSE06's."], "on_the_method": {"known_error": "In our tests on crystals other than halides to which it gave 4 to 6 eV, HSE06 missed 14 measured band gaps by 0.4 eV on average, nearly always too narrow, and 28 edges of absorption by as much, either way."}}, "run_times": {"this_property": ["HSE06 single point with band energies (55 atoms, 12 k-points, bands at 5 k-points): 55 s on 16 vCPUs (AMD EPYC).", "r²SCAN single point, 2 runs (55 atoms): 11 s (20 k-points) and 46 s (84 k-points) on 16 vCPUs.", "r²SCAN single point with band energies, 3 runs (55 atoms, 20 k-points): from 14 s (bands at 15 k-points) to 28 s (bands at 98 k-points) on 16 vCPUs (AMD EPYC), summing to 60 s.", "r²SCAN+SOC single point with band energies (55 atoms, 20 k-points, with a search for the band edges over many further k-points): 41 s on 16 vCPUs (AMD EPYC).", "Together these used 57 vCPU-minutes.", "Of these, the runs added for a study of the band edges with spin–orbit coupling (methods run: r²SCAN, r²SCAN+SOC) used 42 vCPU-minutes.", "A calculation may also rest on runs that weren't added for it."]}}